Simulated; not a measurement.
{"title": "GeH₂(g) + H* → GeH₃*, at a surface Si atom on H-covered Si(001)-2×1", "sort": "insertion in a surface bond", "process": "epitaxy on Si from the vapour, or its doping, pretreatment or contamination", "equation": "GeH₂(g) + H* → GeH₃*", "surface": "H-covered Si(001)-2×1: rows of dimers, eight to a cell. Each dangling bond bears H. The site is a surface Si atom. In the equation, * marks a group on the surface.", "molecules": ["germylene"], "series": [{"series": "insertion in a surface bond, as the reaction changes (crystal: Si; face: (001)-2×1; cover of the other sites: H; at a surface Si atom)", "what_changes": "the reaction", "here": "GeH₂(g) + H* → GeH₃*"}, {"series": "insertion in a surface bond, as the crystal changes (reaction: GeH₂(g) + H* → GeH₃*; face: (001)-2×1; cover of the other sites: H)", "what_changes": "the crystal", "here": "Si, at a surface Si atom"}, {"series": "insertion in a surface bond, as the face changes (reaction: GeH₂(g) + H* → GeH₃*; crystal: Si; cover of the other sites: H)", "what_changes": "the face", "here": "(001)-2×1, at a surface Si atom"}, {"series": "insertion in a surface bond, as the site's atoms change (reaction: GeH₂(g) + H* → GeH₃*; crystal: Si; face: (001)-2×1; cover of the other sites: H)", "what_changes": "the site's atoms", "here": "at a surface Si atom"}], "method": {"slab": "The slab has 7 atomic layers, and was built at the bulk's r²SCAN+rVV10 lattice constants. Its lowest two layers are held, as is the underside's ending of H. The top's reconstruction and cover were chosen, and weren't tested against others. For this record DFT relaxed all but the 64 held atoms of the slab's 160 (Si₁₁₂H₄₈), in a periodic cell of 15.37 by 15.37 Å at 90° (2.36 nm²) that is 25 Å high.", "dft": "Plane-wave PAW DFT in our DFT code, with a cutoff of 510 eV (around which the plane waves fade out), the single k-point (0.25, 0.25), Gaussian smearing of 0.02 eV and a dipole correction. Each gas is one molecule in a box, at the same cutoff. Structures were converged on r²SCAN+rVV10's own forces, to 0.03 eV/Å unless a doubt says otherwise, by our optimiser, in which a learned potential only chooses the next point. Each energy is then a single point with a search for lower electronic states, magnetic ones included. The values in HSE06-D3(BJ), rev-vdW-DF2, RPBE and ωB97M-V are such single points on r²SCAN+rVV10's structures, and not those methods' own minima or saddles. RPBE has no dispersion term, so can put a state that dispersion binds, as it does a large adsorbed molecule, far too high.", "search": "Paths were searched with the potential PET-MAD (PET-MAD-S 1.6, learned from r²SCAN without spin), with D3(BJ) added. From 1 choice of reacting atoms it relaxed 108 poses with the bonds half made, tried to climb from 14 of them to saddles, and drove the bonds from 10 other starts, and found 19 paths, repeats included. 4 of the lowest paths were then tried in DFT. The record gives one that runs downhill from the gas if there is one, and otherwise the lowest, preferring those without side reactions. Each saddle has a negative curvature in DFT, and was followed down on both sides. A lower path, or another reaction altogether, may exist. Any barrier between the gas and the path's start wasn't searched for in DFT.", "clusters": "A value “on a cluster” is the slab's in ωB97M-V, plus the named method's less ωB97M-V's on H12GeSi4, which is cut from each structure around the reacting atoms, with H on its 8 cut bonds. A gas is its own cluster. Those runs are our DFT code's, all-electron and scalar-relativistic, with the functionals in x2c-TZVPPall with added diffuse functions, and with no counterpoise correction. CCSD(T) is on restricted Hartree–Fock orbitals, with a frozen core and frozen natural orbitals, in x2c-TZVPPall, and MP2 adds the step to x2c-QZVPPall with diffuse functions, without extrapolating. Whatever the cluster leaves out, such as most of a molecule's binding by dispersion, stays the hybrid's. As a test of the cut, the change from r²SCAN+rVV10 to ωB97M-V in the barrier differs by 0.04 eV between cluster and slab, or 21% of that value.", "zero_point_terms": "They are harmonic, from the vibrations of 9 atoms at and around the reacting bonds, with all the others held. Each is for r²SCAN+rVV10's own states, and needn't suit a method whose value is between others.", "warnings": "The optimiser's points go through the program's interface for dynamics, which can warn of a trajectory's energy whenever the search jumps to an unrelated structure. A real change of electronic state at a given structure shows against its single point, and is then listed as a doubt."}, "known_errors": ["This sort of step hasn't been checked against measurements. Where 17 of our saddles' energies from the gas were set against experiments, mostly for small molecules on silicon and metals, r²SCAN+rVV10 was off by 0.38 eV on average (70% of their mean size), and too low in 16. On the same structures the error was 0.30 eV (55%) in rev-vdW-DF2, 0.28 eV (51%) in RPBE.", "In 94 random steps of this kind, a second search with two to four times the tries found a path more than 0.1 eV lower, or one with no barrier, in 6, where barriers averaged 1.0 eV. Six slower ones hadn't ended, and neither search can find a mechanism that wasn't among its routes.", "On our structures, mostly of non-metals, VASP's single points repeated 133 of r²SCAN+rVV10's barriers to 0.008 eV on average (1% of their mean size), and 159 reaction energies to 0.012 eV (1%). A finer k-mesh moved such values by under 0.01 eV on average (under 1%), and by 0.17 eV at most.", "Energies are electronic ones, extrapolated to no smearing, with no zero-point, thermal or entropy terms and no spin–orbit coupling. They hold for this slab and coverage, and the slab's size wasn't varied for this case."], "reacting_bonds": {"site_and_mechanism": "the Ge atom enters the Si–H bond", "bonds_to_form": ["Ge161–Si11", "Ge161–H159"], "bonds_to_break": ["Si11–H159"]}, "outcome": "One saddle was found on the path.", "values": [{"quantity": "barrier", "definition": "The energy of the saddle less that of the adsorbed complex. The path itself starts 0.11 eV above the latter, and no barrier between those two was calculated.", "eV": {"r²SCAN+rVV10": 0.18, "CCSD(T) on a cluster": 0.34, "HSE06-D3(BJ)": 0.29, "rev-vdW-DF2": 0.24, "RPBE": 0.04, "ωB97M-V": 0.45}, "agreement": "The slab's 4 methods with dispersion span 0.27 eV, or 150% of r²SCAN+rVV10's value.", "zero_point_term_to_add_eV": {"r²SCAN+rVV10": -0.04}}, {"quantity": "saddle's energy from the gas", "definition": "The energy of the saddle less that of the reactants apart. It's negative where the saddle lies below the gas's level.", "eV": {"r²SCAN+rVV10": -0.85, "CCSD(T) on a cluster": -0.54, "HSE06-D3(BJ)": -0.82, "rev-vdW-DF2": -0.71, "RPBE": -0.29, "ωB97M-V": -0.43}, "agreement": "The slab's 4 methods with dispersion agree on the sign, and span 0.42 eV, or 49% of r²SCAN+rVV10's value. RPBE, without dispersion, has the same sign as r²SCAN+rVV10.", "zero_point_term_to_add_eV": {"r²SCAN+rVV10": 0.04}}, {"quantity": "reverse barrier", "definition": "The energy of the saddle less that of the path's end.", "eV": {"r²SCAN+rVV10": 1.43, "CCSD(T) on a cluster": 1.56, "HSE06-D3(BJ)": 1.5, "rev-vdW-DF2": 1.28, "RPBE": 1.37, "ωB97M-V": 1.58}, "agreement": "The slab's 4 methods with dispersion span 0.30 eV, or 21% of r²SCAN+rVV10's value.", "zero_point_term_to_add_eV": {"r²SCAN+rVV10": -0.09}}, {"quantity": "adsorption energy", "definition": "The energy of the adsorbed complex less that of the reactants apart. It's negative where the gas binds, before it reacts. Only places near the reacting sites were searched.", "eV": {"r²SCAN+rVV10": -1.03, "CCSD(T) on a cluster": -0.87, "HSE06-D3(BJ)": -1.11, "rev-vdW-DF2": -0.95, "RPBE": -0.33, "ωB97M-V": -0.88}, "agreement": "The slab's 4 methods with dispersion agree on the sign, and span 0.23 eV, or 22% of r²SCAN+rVV10's value. RPBE, without dispersion, has the same sign as r²SCAN+rVV10.", "zero_point_term_to_add_eV": {"r²SCAN+rVV10": 0.09}}, {"quantity": "reaction energy", "definition": "The energy of the path's end less that of the reactants apart. It's negative where the step releases energy. The product is the minimum in which this path ends, and may not be the lowest.", "eV": {"r²SCAN+rVV10": -2.28, "CCSD(T) on a cluster": -2.1, "HSE06-D3(BJ)": -2.32, "rev-vdW-DF2": -2.0, "RPBE": -1.66, "ωB97M-V": -2.01}, "agreement": "The slab's 4 methods with dispersion agree on the sign, and span 0.32 eV, or 14% of r²SCAN+rVV10's value. RPBE, without dispersion, has the same sign as r²SCAN+rVV10.", "zero_point_term_to_add_eV": {"r²SCAN+rVV10": 0.13}}], "rate_constants": {"about": "log₁₀ of rates in s⁻¹ over one saddle at one site, by harmonic transition-state theory. Each takes its method's energies, and r²SCAN+rVV10's quantum vibrations of the atoms that the zero-point terms cover, with those under 50 cm⁻¹ raised to that. The spread is that of the methods with dispersion. It isn't the whole error, since tunnelling, other paths, anharmonic motion and the other atoms' entropy are left out. None is given where a barrier is too low for the theory, or from a molecule that the method binds by under 3kT. They haven't been checked against measurements, and aren't rates of growth or etching.", "tables": [{"of": "From the adsorbed complex over the saddle. The molecule can desorb instead, so this doesn't rank gases by how readily they react.", "rates": [{"celsius": 400, "log10_per_second": {"r²SCAN+rVV10": 12.2, "CCSD(T) on a cluster": 11.1, "HSE06-D3(BJ)": 11.4, "rev-vdW-DF2": 11.8, "RPBE": null, "ωB97M-V": 10.3}, "spread_in_decades": 1.9}, {"celsius": 600, "log10_per_second": {"r²SCAN+rVV10": null, "CCSD(T) on a cluster": 11.7, "HSE06-D3(BJ)": 11.9, "rev-vdW-DF2": 12.3, "RPBE": null, "ωB97M-V": 11.1}}, {"celsius": 800, "log10_per_second": {"r²SCAN+rVV10": null, "CCSD(T) on a cluster": 12.1, "HSE06-D3(BJ)": 12.3, "rev-vdW-DF2": null, "RPBE": null, "ωB97M-V": 11.5}}, {"celsius": 1000, "log10_per_second": {"r²SCAN+rVV10": null, "CCSD(T) on a cluster": 12.3, "HSE06-D3(BJ)": 12.5, "rev-vdW-DF2": null, "RPBE": null, "ωB97M-V": 11.9}}]}, {"of": "Backwards from the path's end over the saddle.", "rates": [{"celsius": 400, "log10_per_second": {"r²SCAN+rVV10": 3.1, "CCSD(T) on a cluster": 2.1, "HSE06-D3(BJ)": 2.5, "rev-vdW-DF2": 4.2, "RPBE": 3.5, "ωB97M-V": 1.9}, "spread_in_decades": 2.3}, {"celsius": 600, "log10_per_second": {"r²SCAN+rVV10": 5.5, "CCSD(T) on a cluster": 4.7, "HSE06-D3(BJ)": 5.0, "rev-vdW-DF2": 6.3, "RPBE": 5.8, "ωB97M-V": 4.6}, "spread_in_decades": 1.7}, {"celsius": 800, "log10_per_second": {"r²SCAN+rVV10": 7.0, "CCSD(T) on a cluster": 6.3, "HSE06-D3(BJ)": 6.6, "rev-vdW-DF2": 7.7, "RPBE": 7.2, "ωB97M-V": 6.3}, "spread_in_decades": 1.4}, {"celsius": 1000, "log10_per_second": {"r²SCAN+rVV10": 8.0, "CCSD(T) on a cluster": 7.5, "HSE06-D3(BJ)": 7.7, "rev-vdW-DF2": 8.6, "RPBE": 8.2, "ωB97M-V": 7.4}, "spread_in_decades": 1.2}]}]}, "states": {"about": "All of these are r²SCAN+rVV10's, unless a key names another method. An atom's number is its place in the cell, and a bonded neighbour is any atom within about 1.3 times the sum of the covalent radii, which at a saddle can be a mere contact. Energies count from the surface before the step, with any arriving gas far away. An imaginary wavenumber is from DFT's curvature along a direction that the optimiser's model gave, so its size is a lower limit. Stiff vibrations are the harmonic ones above 1300 cm⁻¹, of the atoms around the reacting bonds alone. Bader's charges are left out where their basins were doubtful, and on a slab with covalent bonds between like atoms, where their signs can mislead. Löwdin's are on another scale, and are too positive by the electrons that their orbitals miss, as their mean shows. A slab's gap and edges are those of the whole thin slab at its k-points, surface states and underside included, so they aren't the material's own. Those points omit Γ, so they can overstate even the slab's gap, and serve only to compare states. Where a molecule has no bound empty level, its LUMO is a state of its box. The dipole is the whole cell's, and is positive where its positive end is on top.", "in_order": [{"state": "the surface before the step", "is": "a minimum", "lengths_Å": {"Si11–H159": 1.49}, "stiff_vibrations_per_cm": [2154, 2161], "bonded_neighbours_Å": {"Si11": "H159 1.49, Si27 2.36, Si23 2.36, Si12 2.41", "H159": "Si11 1.49"}, "loewdin_charges_e": {"Si11": 0.15, "H159": -0.04, "mean of all atoms": 0.04}, "gap_eV": {"r²SCAN+rVV10": 1.98, "HSE06-D3(BJ)": 2.43}, "band_edges_from_the_vacuum_eV": {"r²SCAN+rVV10": {"highest_filled": -5.37, "lowest_empty": -3.4}, "HSE06-D3(BJ)": {"highest_filled": -5.62, "lowest_empty": -3.19}}, "dipole_e_Å": 0.21}, {"state": "the arriving gas", "is": "a molecule of GeH₂", "stiff_vibrations_per_cm": [1905, 1916], "bonded_neighbours_Å": {"Ge161": "H162 1.59, H163 1.59"}, "loewdin_charges_e": {"Ge161": 0.25, "mean of all atoms": 0.04}, "homo_lumo_gap_eV": {"r²SCAN+rVV10": 2.47, "HSE06-D3(BJ)": 3.18}}, {"state": "the adsorbed complex", "is": "a minimum off the path, the lowest that was found with the gas whole, which may lie at another site", "energy_eV": -1.03, "lengths_Å": {"Ge161–H159": 1.83, "Ge161–Si11": 2.99}, "stiff_vibrations_per_cm": [1536, 1866, 1871, 2161], "bonded_neighbours_Å": {"Si11": "H159 1.60, Si27 2.34, Si23 2.34, Si12 2.41, Ge161 2.99", "H159": "Si11 1.60, Ge161 1.83", "Ge161": "H162 1.59, H163 1.59, H159 1.83, Si11 2.99"}, "loewdin_charges_e": {"Si11": 0.23, "H159": -0.05, "Ge161": 0.09, "mean of all atoms": 0.04}, "gap_eV": {"r²SCAN+rVV10": 1.93, "HSE06-D3(BJ)": 2.38}, "dipole_e_Å": 0.1}, {"state": "the path's start", "is": "a minimum", "energy_eV": -0.92, "lengths_Å": {"Ge161–Si11": 2.74, "Ge161–H159": 1.67, "Si11–H159": 1.71}}, {"state": "the saddle", "is": "a saddle", "energy_eV": -0.85, "lengths_Å": {"Ge161–Si11": 2.63, "Ge161–H159": 1.55, "Si11–H159": 2.42}, "angles_deg": {"H159–Si11–Ge161": 35, "Si11–H159–Ge161": 80}, "imaginary_wavenumber_per_cm": 441, "stiff_vibrations_per_cm": [2018, 2045, 2052, 2150], "bonded_neighbours_Å": {"Si11": "Si23 2.36, Si27 2.36, Si12 2.41, Ge161 2.63", "H159": "Ge161 1.55", "Ge161": "H162 1.55, H163 1.55, H159 1.55, Si11 2.63"}, "loewdin_charges_e": {"Si11": 0.19, "H159": -0.03, "Ge161": 0.08, "mean of all atoms": 0.04}, "gap_eV": {"r²SCAN+rVV10": 1.97, "HSE06-D3(BJ)": 2.42}, "dipole_e_Å": 0.21}, {"state": "the path's end", "is": "a minimum", "energy_eV": -2.28, "lengths_Å": {"Ge161–Si11": 2.37, "Ge161–H159": 1.53, "Si11–H159": 3.24}, "stiff_vibrations_per_cm": [2121, 2135, 2135, 2152], "bonded_neighbours_Å": {"Si11": "Si23 2.36, Si27 2.36, Si12 2.41, Ge161 2.37", "H159": "Ge161 1.53", "Ge161": "H162 1.53, H163 1.53, H159 1.53, Si11 2.37"}, "loewdin_charges_e": {"Si11": 0.04, "H159": -0.04, "Ge161": 0.25, "mean of all atoms": 0.04}, "gap_eV": {"r²SCAN+rVV10": 1.97, "HSE06-D3(BJ)": 2.43}, "dipole_e_Å": 0.2}]}, "structures": {"about": "Positions in Å of the reacting groups and the atoms that hold them, with the vacuum along +z. The slab is periodic in its plane, so two bonded atoms may be printed a cell apart. The minima and saddles are r²SCAN+rVV10's.", "the path's start": "Si11 8.41 7.69 14.97; Si12 10.82 7.69 14.98; Si23 7.79 5.76 13.76; Si27 7.79 9.61 13.76; H159 7.13 7.68 16.11; Ge161 7.79 7.69 17.64; H162 8.78 8.85 17.23; H163 8.78 6.53 17.25", "the saddle": "Si11 8.40 7.69 15.00; Si12 10.81 7.69 14.98; Si23 7.80 5.77 13.76; Si27 7.80 9.60 13.76; H159 6.39 7.69 16.34; Ge161 7.47 7.69 17.45; H162 8.36 8.91 17.12; H163 8.36 6.47 17.09", "the path's end": "Si11 8.41 7.69 14.99; Si12 10.81 7.69 14.98; Si23 7.80 5.77 13.76; Si27 7.80 9.61 13.76; H159 6.07 7.68 17.24; Ge161 7.59 7.69 17.22; H162 8.08 8.93 17.97; H163 8.09 6.45 17.97"}, "run_times": ["relaxations with the learned potential PET-MAD and D3(BJ) (160 atoms): 26 s on 8 vCPUs (AMD EPYC).", "search for the step's paths with the learned potential PET-MAD and D3(BJ) (163 atoms): 1,681 s on 16 vCPUs (AMD EPYC).", "r²SCAN+rVV10 relaxation in our DFT code, with the learned potential PET-MAD choosing the steps, 4 runs (160 to 163 atoms): 40 to 171 s each on 16 vCPUs (AMD EPYC, Intel Xeon).", "r²SCAN+rVV10 single point in our DFT code, with a search for lower electronic states, 7 runs (160 to 163 atoms): 88 to 228 s each on 16 vCPUs (AMD EPYC, Intel Xeon).", "r²SCAN+rVV10 relaxation of a molecule in our DFT code, with the learned potential PET-MAD choosing the steps (3 atoms): 18 s on 8 vCPUs (AMD EPYC).", "r²SCAN+rVV10 single point of a molecule in our DFT code, with a search for lower electronic states (3 atoms): 21 s on 8 vCPUs (AMD EPYC).", "r²SCAN+rVV10 search for saddles and their ends in our DFT code, with the learned potential PET-MAD choosing the steps (163 atoms): 3,607 s on 16 vCPUs (Intel Xeon).", "rev-vdW-DF2 single point of a molecule in our DFT code, with a search for lower electronic states (3 atoms): 18 s on 8 vCPUs (AMD EPYC).", "RPBE single point of a molecule in our DFT code, with a search for lower electronic states (3 atoms): 14 s on 8 vCPUs (AMD EPYC).", "HSE06-D3(BJ) single point of a molecule in our DFT code, with a search for lower electronic states (3 atoms): 18 s on 8 vCPUs (AMD EPYC).", "ωB97M-V single point of a molecule in our DFT code, with a search for lower electronic states (3 atoms): 42 s on 8 vCPUs (AMD EPYC).", "rev-vdW-DF2 single point in our DFT code, with a search for lower electronic states (160 atoms): 52 s on 16 vCPUs (AMD EPYC).", "RPBE single point in our DFT code, with a search for lower electronic states (160 atoms): 42 s on 16 vCPUs (AMD EPYC).", "HSE06-D3(BJ) single point in our DFT code, with a search for lower electronic states (160 atoms): 21 s on one H200.", "ωB97M-V single point in our DFT code, with a search for lower electronic states (160 atoms): 59 s on one H100.", "rev-vdW-DF2 single points on 3 structures in our DFT code, with a search for lower electronic states (163 atoms): 796 s on 16 vCPUs (Intel Xeon).", "RPBE single points on 3 structures in our DFT code, with a search for lower electronic states (163 atoms): 170 s on 16 vCPUs (AMD EPYC).", "HSE06-D3(BJ) single points on 3 structures in our DFT code, with a search for lower electronic states (163 atoms): 56 s on one H200.", "ωB97M-V single points on 3 structures in our DFT code, with a search for lower electronic states (163 atoms): 176 s on one H200.", "r²SCAN+rVV10 force constants by finite differences in our DFT code, 4 runs (160 to 163 atoms): 325 to 671 s each on 16 vCPUs (AMD EPYC).", "r²SCAN+rVV10 force constants by finite differences in our DFT code (3 atoms): 59 s on 8 vCPUs (Intel Xeon).", "single points of a molecule or a capped cluster in HSE06-D3(BJ), ωB97M-V, r²SCAN+rVV10, in a triple-zeta basis, in our DFT code, 5 runs (3 to 17 atoms): 5 to 38 s each on 8 vCPUs (AMD EPYC, Intel Xeon).", "CCSD(T) of a molecule or a capped cluster in a triple-zeta basis, with MP2 in a quadruple-zeta one, in our DFT code, 2 runs (3 to 14 atoms): 8 to 37 s each on 8 vCPUs (AMD EPYC, Intel Xeon).", "CCSD(T) of a molecule or a capped cluster in a triple-zeta basis, with MP2 in a quadruple-zeta one, in our DFT code, 3 runs (17 atoms): 35 to 42 s each on 16 vCPUs (AMD EPYC)."]}